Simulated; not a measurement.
{"formula": "CrCoIr3", "space_group": "P-1", "property": "Mössbauer parameters", "of": {"nucleus": "193Ir"}, "method": {"name": "r²SCAN", "program": "dft", "known_error": "These runs use the DFT code's usual PAW data, as the ground state did."}, "notes": ["The hyperfine field rests on the calculated magnetic order, leaves out its orbital and dipolar parts, which can be as large, and isn't given as a value. It has hardly been tested at this nucleus, and may be several times off.", "Spin–orbit coupling is left out, which can move the gradients at and beside Ir. In our tests it moved some heavy elements' by next to nothing, and Bi's in Bi₂Se₃ by over half.", "The gradients are those of the magnetic state, whose order, uneven filling of the orbitals or slight distortion can give a site a gradient or an asymmetry that the structure's symmetry forbids.", "The remaining notes are on the crystal's structure and ground state.", "r²SCAN puts the magnetic metals Cr, Fe and Co too low in energy beside many of their compounds, so one that has been made can seem unstable, most of all where that element is among its competing phases.", "r²SCAN can give a metal moments that are too large, or that the real one lacks, and can choose the wrong order."], "values": {"sites": {"Ir1": {"isomer_shift_mm_per_s": 0.69, "quadrupole_splitting_mm_per_s": 0.42, "Vzz_1e21_V_per_m2": 2.58, "asymmetry": 0.61, "Vzz_axis": "at 74° to its shortest bond (to Cr)", "contact_hyperfine_field_T": null}, "Ir2": {"isomer_shift_mm_per_s": 0.76, "quadrupole_splitting_mm_per_s": -0.47, "Vzz_1e21_V_per_m2": -2.86, "asymmetry": 0.6, "Vzz_axis": "at 21° to its shortest bond (to Cr)", "contact_hyperfine_field_T": null}, "Ir3": {"isomer_shift_mm_per_s": 0.73, "quadrupole_splitting_mm_per_s": 0.76, "Vzz_1e21_V_per_m2": 4.74, "asymmetry": 0.46, "Vzz_axis": "at 71° to its shortest bond (to Cr)", "contact_hyperfine_field_T": null}}, "mean_isomer_shift_mm_per_s": 0.73}, "structure": {"cell": {"a": 4.62, "b": 5.05, "c": 6.303, "alpha": 103.49, "beta": 110.87, "gamma": 90.62}, "sites": [["Cr", "2i", 0.1884, 0.4508, 0.2053], ["Co", "2i", 0.3818, 0.8563, 0.5964], ["Ir", "2i", 0.0191, 0.957, 0.2034], ["Ir", "2i", 0.2215, 0.3538, 0.5997], ["Ir", "2i", 0.4162, 0.7462, 1.0013]], "relaxed_in": "r²SCAN", "starting_structure": "a calculated one from the Alexandria database"}, "ground_state": {"method": "r²SCAN", "program": "dft", "energy_above_hull_meV_per_atom": 122, "magnetic_order": "antiferromagnetic"}, "notes_on_the_results": {"notes": ["The parameters are for atoms at rest. Velocities are for the γ ray of 73 keV. The splitting has the sign of eQVzz, for the ground level's tabulated quadrupole moment Q of +751 mb (Stone, IAEA, INDC(NDS)-0833, 2021). A site's number counts its element's sites in the structure's order.", "At Ir1 the calculation gives a contact hyperfine field of size 27.4 T.", "At Ir2 the calculation gives a contact hyperfine field of size 3.1 T.", "At Ir3 the calculation gives a contact hyperfine field of size 19.3 T.", "By Löwdin's projections in the DFT code, Ir1's d orbitals hold 7.92 electrons, and dxy + dx²−y² − (dxz + dyz)/2 − dz² is −0.02, with z along the axis of Vzz; Ir2's d orbitals hold 7.93 electrons, and dxy + dx²−y² − (dxz + dyz)/2 − dz² is +0.04, with z along the axis of Vzz; Ir3's d orbitals hold 7.89 electrons, and dxy + dx²−y² − (dxz + dyz)/2 − dz² is 0.00, with z along the axis of Vzz. These counts move charge from anions to cations, so they compare only between sites with like neighbours, and to about 0.03 electron. A positive imbalance makes Vzz more positive, but uneven p orbitals, which aren't counted, often outweigh it.", "The isomer shift is against Ir metal, from the density at the nucleus by a straight line that is fitted to the measured shifts of 7 sites. So few sites make the known error itself unsure, and five of them are complex ions, which we calculated in salts of our own choice."]}, "run_times": {"this_property": ["r²SCAN single point with electric field gradients (20 atoms, 750 k-points, spin-polarised): 2.0 min on 60 vCPUs (Intel Xeon).", "r²SCAN single point with electric field gradients on a coarser k-mesh as a check (20 atoms, 384 k-points, spin-polarised): 3.5 min on 16 vCPUs (Intel Xeon).", "r²SCAN single point (20 atoms, 384 k-points, spin-polarised): 7.5 min on 16 vCPUs (Intel Xeon).", "Together these used 4.9 vCPU-hours."]}}